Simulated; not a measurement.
{"formula": "Ba4Ta2O9", "space_group": "P6_3/m", "property": "surface energy and band edges", "of": {"face": "(0 0 0 1)", "termination": "half a plane of Ba, with 3 O at 1.79 Å beneath it as cut"}, "method": {"name": "r²SCAN on a slab, with HSE06 for the band edges that are marked so", "program": "dft", "known_error": "In our tests on ten faces, ionisation energies were on average 0.4 eV off in HSE06 and 0.8 in r²SCAN, and up to 1.1 and 1.7 too low (MgO), and seven faces' affinities 0.3 and 0.4 eV off on average, and up to 0.9 and 1.2; the surface energy is untested."}, "notes": ["The cut leaves half of one plane on each side, and a face that ends in a whole plane can have very different values.", "The cut breaks 9.3 Ba–O (2.63 Å) bonds per nm², for the two new faces together.", "The slab is bare and stoichiometric. A learned potential (PET-OMat) chose its cut and starting positions, from which r²SCAN relaxed it, with its middle held. A reconstruction may have been missed.", "The values leave out spin–orbit coupling.", "The remaining notes are on the crystal's structure and ground state.", "In a wide-gap oxide of Ti, V, Nb, Ta, Mo or W, the gap in r²SCAN is typically 0 to 15% below the measured edge of absorption, by our tests."], "structure": {"cell": {"a": 6.095, "c": 16.528}, "sites": [["Ba", "2a", 0, 0, 0.25], ["Ba", "2b", 0, 0, 0], ["Ba", "4f", "1/3", "2/3", 0.1336], ["Ta", "4f", "1/3", "2/3", 0.6596], ["O", "6h", 0.4738, 0.046, 0.25], ["O", "12i", 0.1089, 0.3562, 0.6084]], "relaxed_in": "r²SCAN", "starting_structure": "a calculated one from the Materials Project", "slab": {"atoms": 120, "thickness_A": 33.1, "surface_cell": {"a": 6.09, "b": 10.56, "gamma": 90.0}}}, "values": {"surface_energy_J_per_m2": 0.66, "ionisation_energy_eV": 3.57, "electron_affinity_eV": -1.02, "ionisation_energy_hse06_eV": 4.26, "electron_affinity_hse06_eV": -1.34, "tensile_surface_stress_averaged_over_directions_N_per_m": 0.3, "outer_atoms_move_out_from_slab_middle_A": {"Ba": -0.31}}, "ground_state": {"method": "r²SCAN", "program": "dft", "energy_above_hull_meV_per_atom": 0, "magnetic_order": "none"}, "notes_on_the_results": {"notes": ["The slab's lowest empty level lies 1.5 eV below the crystal's conduction band. It isn't counted as a state of the face, since it is bound by under 0.7 eV, if at all, and so probably spreads into the vacuum.", "The remaining notes are on the crystal's structure and ground state.", "The crystal's relaxation began in space group P2_1/c with 60 atoms in the primitive cell, and ended within 0.03 Å of the higher symmetry of space group P6_3/m."]}, "run_times": {"this_property": ["The learned potential PET-OMat, first guess at the structure, which DFT may not use (30 atoms): 10 s on 4 vCPUs (AMD EPYC).", "The learned potential PET-OMat, screening and relaxations of candidate slabs, 4 runs: from 3.3 min (at most 128 atoms, 1 face) to 12 min (at most 128 atoms, 11 faces) on 16 vCPUs, summing to 28 min.", "r²SCAN relaxation in a fixed cell, 6 runs (cell with vacuum): from 24 s (60 atoms, 3 k-points, 7 steps) to 3.9 min (180 atoms, 3 k-points, 12 steps) on 16 vCPUs (AMD EPYC), summing to 8.6 min.", "r²SCAN single point, 8 runs: from 18 s (60 atoms, 16 k-points) to 1.9 min (180 atoms, 4 k-points, cell with vacuum) on 16 vCPUs (AMD EPYC), summing to 6.5 min.", "r²SCAN single point, 3 runs: from 26 s (30 atoms, 32 k-points) to 36 s (60 atoms, 2 k-points, cell with vacuum) on 4 vCPUs (AMD EPYC), summing to 89 s.", "r²SCAN single point with band energies, 3 runs (cell with vacuum): from 2.3 min (90 atoms, 8 k-points, bands at 14 k-points) to 5.5 min (180 atoms, 4 k-points, bands at 11 k-points) on 16 vCPUs (AMD EPYC), summing to 11 min.", "r²SCAN single point with band energies, 2 runs (30 atoms, bands at 1 k-point): 15 s (18 k-points) and 16 s (32 k-points) on 4 vCPUs (AMD EPYC).", "HSE06 single point with band energies (30 atoms, 18 k-points, bands at 1 k-point): 34 s on 16 vCPUs (AMD EPYC).", "HSE06 single point, 2 runs (60 atoms, cell with vacuum): 64 s (2 k-points) and 80 s (4 k-points) on 16 vCPUs (AMD EPYC).", "Together these used 15 vCPU-hours.", "These runs were for 3 cuts of its faces together."]}}